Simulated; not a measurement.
{"formula": "Rb3Hg2Cl7", "space_group": "I4/mmm", "property": "effective masses", "method": {"name": "r²SCAN+rVV10 without spin–orbit coupling or phonons, as the bare bands' conductivity masses, averaged over each edge's carriers at 300 K", "program": "The DFT code and BoltzTraP2 26.3.1", "known_error": "In our tests against HSE06 with spin–orbit coupling, r²SCAN's mean masses were 8% off for the electrons of 12 semiconductors and 13% off for the holes of nine, which were mostly too light."}, "notes": ["A carrier's mass is the harmonic mean over directions.", "The distance to the next band is the least at one k-point, among the states within 0.1 eV of the edge.", "Spin–orbit coupling on its heavy atoms can change the masses markedly.", "Values are capped at 50 mₑ. A heavier mass is only rough, and the interpolation's noise can make it far too light.", "Coordinates of k are in the reciprocal axes of the conventional cell."], "caution": "The crystal's structure or ground state is in some doubt; see the notes after the results.", "structure": {"cell": {"a": 5.272, "c": 26.189}, "sites": [["Rb", "2a", 0, 0, 0], ["Rb", "4e", 0, 0, 0.1774], ["Hg", "4e", 0, 0, 0.3984], ["Cl", "2b", 0, 0, 0.5], ["Cl", "4e", 0, 0, 0.3003], ["Cl", "8g", 0, 0.5, 0.0947]], "relaxed_in": "r²SCAN+rVV10", "starting_structure": "a calculated one from the Alexandria database"}, "values": {"electron_mass_mₑ": 0.44, "electron_masses_by_direction_mₑ": {"in the ab plane": 0.33, "along c": 1.5}, "electron_density_of_states_mass_mₑ": 0.5, "effective_density_of_conduction_states_at_300_K_per_cm3": 8.8e+18, "conduction_bottom_at": "Γ", "distance_to_the_next_conduction_band_eV": 1.5, "hole_mass_mₑ": 0.95, "hole_masses_by_direction_mₑ": {"in the ab plane": 0.63, "along c": "over 50"}, "hole_density_of_states_mass_mₑ": 3.1, "effective_density_of_valence_states_at_300_K_per_cm3": 1.4e+20, "valence_top_at": "zone-boundary point k = (0.5, 0.5, 0)", "distance_to_the_next_valence_band_eV": 0.0}, "ground_state": {"method": "r²SCAN+rVV10", "program": "dft", "energy_above_hull_meV_per_atom": 28, "magnetic_order": "none"}, "notes_on_the_results": {"notes": ["Holes, whose edge lies at the zone-boundary point k = (0.5, 0.5, 0): 0.63 mₑ in the ab plane and 140 along c, with a harmonic mean of 0.95. Their density-of-states mass, with all bands and valleys, is 3.08 mₑ. At the edge's own wavevector, the next band lies 0.01 eV lower. Among the states within 0.1 eV of the edge, that vertical distance falls to zero.", "The remaining notes are on the crystal's structure and ground state.", "At its size, the gap in r²SCAN+rVV10 is typically 20 to 40% too narrow, by our tests, and can be under half the real one."]}, "run_times": {"this_property": ["r²SCAN+rVV10 single point with band energies, 2 runs (12 atoms, 72 k-points): 12 s (bands at 1 k-point) and 18 s (bands at 22 k-points) on 4 vCPUs (Intel Xeon).", "r²SCAN+rVV10 single point with band energies, 5 runs (12 atoms, 72 k-points): from 13 s (bands at 129 k-points) to 23 s (bands at 320 k-points) on 16 vCPUs, summing to 86 s.", "BoltzTraP2, band interpolation and Boltzmann transport (12 atoms, 4 bands, 602 irreducible k-points): 13 s on 4 vCPUs (AMD EPYC).", "Together these used 26 vCPU-minutes."]}}